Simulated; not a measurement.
{"formula": "CaAg2ZnIn", "space_group": "Imm2", "property": "plasma frequency and Fermi velocity", "method": {"name": "r²SCAN", "program": "The DFT code and BoltzTraP2 26.3.1", "known_error": "In our tests on 28 metals, its plasma frequencies missed the measured ones by 13% in the median and were mostly too high, most of all in the magnets Fe and FeSn, at 1.7 and 2.6 times the measured."}, "notes": ["BoltzTraP2 interpolated the bands from 306 irreducible k-points. The sums over the Fermi surface are at 300 K, without spin–orbit coupling. The plasma frequency is Drude's, unscreened. All electrons are taken to have one mean free path λ, which isn't calculated. Correlations that make electrons heavier are left out."], "values": {"plasma_frequency_eV": 5.99, "rms_fermi_velocity_1e5_m_per_s": 8.75, "resistivity_times_mean_free_path_1e-16_ohm_m2": 12.6, "lowest_plasma_frequency_eV": 5.86, "highest_plasma_frequency_eV": 6.17, "resistivity_times_mean_free_path_along_best_axis_1e-16_ohm_m2": 11.7, "resistivity_times_mean_free_path_along_worst_axis_1e-16_ohm_m2": 13.1}, "structure": {"cell": {"a": 3.972, "b": 4.486, "c": 12.224}, "sites": [["Ca", "2a", 0, 0, 0], ["Ag", "2a", 0, 0, 0.392], ["Ag", "2b", 0, 0.5, 0.7197], ["Zn", "2a", 0, 0, 0.5991], ["In", "2b", 0, 0.5, 0.2538]], "relaxed_in": "r²SCAN", "starting_structure": "a calculated one from the Alexandria database"}, "ground_state": {"method": "r²SCAN", "program": "dft", "energy_above_hull_meV_per_atom": 68, "magnetic_order": "none"}, "notes_on_the_results": {"notes": ["The plasma frequency is 6.17 eV along b, 5.94 along c and 5.86 along a, with a root mean square of 5.99. On their own k-mesh, these sums have 0.39 states per eV and atom at the Fermi level.", "The resistivity times λ is 11.7 × 10⁻¹⁶ Ω m² along b, 13.0 along a and 13.1 along c, with a harmonic mean of 12.6."]}, "run_times": {"this_property": ["r²SCAN single point with band energies, 3 runs (5 atoms, 400 k-points): from 19 s (bands at 130 k-points) to 38 s (bands at 320 k-points) on 4 vCPUs (AMD EPYC), summing to 90 s.", "BoltzTraP2, band interpolation and Boltzmann transport, 2 runs (5 atoms, 5 bands): 8 s (306 irreducible k-points) and 11 s (130 irreducible k-points) on 4 vCPUs (Intel Xeon).", "Together these used 7.3 vCPU-minutes."]}}